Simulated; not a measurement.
{"formula": "C17H10ClN3O2", "space_group": "P-1", "property": "electric field gradients and quadrupole couplings", "method": {"name": "r²SCAN+rVV10", "program": "dft", "known_error": "In our tests on 74 crystals, 83 quadrupole couplings of various elements lay typically 10% from the measured ones, and within 25% four times in five, though small ones can be far off."}, "notes": ["The gradients are for atoms at rest. Vzz is the tensor's principal value of largest size. A coupling is the size of eQVzz/h, for the isotope's tabulated quadrupole moment Q (Stone, IAEA, INDC(NDS)-0833, 2021). A site's number counts its element's sites in the structure's order.", "Our tests had no ²H, and no ¹⁴N in a molecule. Where water or a CH₃, NH₃ or NH₄ group turns, a measured coupling is an average, and can be far smaller.", "The remaining notes are on the crystal's structure and ground state.", "In a crystal of molecules, the gap in r²SCAN+rVV10 was typically 35 to 45% narrower than by G₀W₀ in our tests."], "caution": "Some of these results are doubtful; see the notes after them.", "structure": {"cell": {"a": 5.86, "b": 7.333, "c": 15.31, "alpha": 85.77, "beta": 88.26, "gamma": 81.28}, "sites": [["C", "2i", 0.0022, 0.1833, 0.0811], ["C", "2i", -0.0062, 0.9327, 0.3933], ["C", "2i", 0.0175, 0.5633, 0.2281], ["C", "2i", 0.0412, 0.3435, 0.8572], ["C", "2i", 0.0929, 0.5307, 0.624], ["C", "2i", 0.0875, 0.6516, 0.0659], ["C", "2i", 0.1046, 0.919, 0.7471], ["C", "2i", 0.1216, 0.0332, 0.2211], ["C", "2i", 0.1514, 0.4462, 0.706], ["C", "2i", 0.1346, 0.3937, 0.3934], ["C", "2i", 0.1701, 0.9705, 0.6623], ["C", "2i", 0.1714, 0.086, 0.132], ["C", "2i", 0.2302, 0.76, 0.8842], ["C", "2i", 0.2215, 0.8903, 0.3636], ["C", "2i", 0.246, 0.485, 0.2458], ["C", "2i", 0.2876, 0.9354, 0.2784], ["C", "2i", 0.3032, 0.4013, 0.328], ["H", "2i", 0.0536, 0.1098, 0.5403], ["H", "2i", 0.1802, 0.3298, 0.4579], ["H", "2i", 0.2252, 0.5385, 0.5734], ["H", "2i", 0.2539, 0.5786, 0.0483], ["H", "2i", 0.3286, 0.3871, 0.7196], ["H", "2i", 0.3471, 0.9347, 0.6402], ["H", "2i", 0.3435, 0.0481, 0.1046], ["H", "2i", 0.3786, 0.4904, 0.1951], ["H", "2i", 0.4625, 0.8971, 0.254], ["H", "2i", 0.4813, 0.3446, 0.341], ["O", "2i", 0.2699, 0.8196, 0.7988], ["O", "2i", 0.3896, 0.6664, 0.9222], ["N", "2i", 0.0448, 0.2326, 0.9922], ["N", "2i", 0.2426, 0.2256, 0.8722], ["N", "2i", 0.2459, 0.158, 0.9528], ["Cl", "2i", 0.4235, 0.7788, 0.4384]], "relaxed_in": "r²SCAN+rVV10", "starting_structure": "a measured one from the Crystallography Open Database"}, "values": {"sites": {"C1": {"Vzz_1e21_V_per_m2": -2.23, "asymmetry": 0.91}, "C2": {"Vzz_1e21_V_per_m2": 2.67, "asymmetry": 0.23}, "C3": {"Vzz_1e21_V_per_m2": 2.46, "asymmetry": 0.59}, "C4": {"Vzz_1e21_V_per_m2": -1.64, "asymmetry": 0.47}, "C5": {"Vzz_1e21_V_per_m2": 2.98, "asymmetry": 0.12}, "C6": {"Vzz_1e21_V_per_m2": -3.0, "asymmetry": 0.12}, "C7": {"Vzz_1e21_V_per_m2": -3.72, "asymmetry": 0.45}, "C8": {"Vzz_1e21_V_per_m2": 2.0, "asymmetry": 0.16}, "C9": {"Vzz_1e21_V_per_m2": 2.81, "asymmetry": 0.12}, "C10": {"Vzz_1e21_V_per_m2": 2.82, "asymmetry": 0.24}, "C11": {"Vzz_1e21_V_per_m2": 2.33, "asymmetry": 0.21}, "C12": {"Vzz_1e21_V_per_m2": 3.69, "asymmetry": 0.23}, "C13": {"Vzz_1e21_V_per_m2": -3.27, "asymmetry": 0.33}, "C14": {"Vzz_1e21_V_per_m2": -3.36, "asymmetry": 0.89}, "C15": {"Vzz_1e21_V_per_m2": 2.94, "asymmetry": 0.14}, "C16": {"Vzz_1e21_V_per_m2": 2.53, "asymmetry": 0.25}, "C17": {"Vzz_1e21_V_per_m2": 2.96, "asymmetry": 0.14}, "H1": {"Vzz_1e21_V_per_m2": 2.9, "asymmetry": 0.06, "isotope": "2H", "quadrupole_coupling_size_MHz": 0.201, "highest_NQR_line_MHz": 0.153}, "H2": {"Vzz_1e21_V_per_m2": 2.93, "asymmetry": 0.06, "isotope": "2H", "quadrupole_coupling_size_MHz": 0.202, "highest_NQR_line_MHz": 0.155}, "H3": {"Vzz_1e21_V_per_m2": 2.88, "asymmetry": 0.05, "isotope": "2H", "quadrupole_coupling_size_MHz": 0.199, "highest_NQR_line_MHz": 0.152}, "H4": {"Vzz_1e21_V_per_m2": 2.84, "asymmetry": 0.06, "isotope": "2H", "quadrupole_coupling_size_MHz": 0.196, "highest_NQR_line_MHz": 0.15}, "H5": {"Vzz_1e21_V_per_m2": 2.89, "asymmetry": 0.05, "isotope": "2H", "quadrupole_coupling_size_MHz": 0.2, "highest_NQR_line_MHz": 0.153}, "H6": {"Vzz_1e21_V_per_m2": 2.9, "asymmetry": 0.06, "isotope": "2H", "quadrupole_coupling_size_MHz": 0.201, "highest_NQR_line_MHz": 0.153}, "H7": {"Vzz_1e21_V_per_m2": 2.74, "asymmetry": 0.04, "isotope": "2H", "quadrupole_coupling_size_MHz": 0.189, "highest_NQR_line_MHz": 0.144}, "H8": {"Vzz_1e21_V_per_m2": 2.8, "asymmetry": 0.08, "isotope": "2H", "quadrupole_coupling_size_MHz": 0.193, "highest_NQR_line_MHz": 0.149}, "H9": {"Vzz_1e21_V_per_m2": 2.77, "asymmetry": 0.07, "isotope": "2H", "quadrupole_coupling_size_MHz": 0.192, "highest_NQR_line_MHz": 0.147}, "H10": {"Vzz_1e21_V_per_m2": 2.92, "asymmetry": 0.05, "isotope": "2H", "quadrupole_coupling_size_MHz": 0.201, "highest_NQR_line_MHz": 0.154}, "O1": {"Vzz_1e21_V_per_m2": 15.3, "asymmetry": 0.11, "isotope": "17O", "quadrupole_coupling_size_MHz": 9.46, "highest_NQR_line_MHz": 2.83}, "O2": {"Vzz_1e21_V_per_m2": -14.5, "asymmetry": 0.1, "isotope": "17O", "quadrupole_coupling_size_MHz": 8.96, "highest_NQR_line_MHz": 2.68}, "N1": {"Vzz_1e21_V_per_m2": -5.33, "asymmetry": 0.42, "isotope": "14N", "quadrupole_coupling_size_MHz": 2.63, "highest_NQR_line_MHz": 2.26}, "N2": {"Vzz_1e21_V_per_m2": -9.44, "asymmetry": 0.14, "isotope": "14N", "quadrupole_coupling_size_MHz": 4.66, "highest_NQR_line_MHz": 3.66}, "N3": {"Vzz_1e21_V_per_m2": -8.61, "asymmetry": 0.96, "isotope": "14N", "quadrupole_coupling_size_MHz": 4.26, "highest_NQR_line_MHz": 4.22}, "Cl": {"Vzz_1e21_V_per_m2": 35.1, "asymmetry": 0.11, "Vzz_axis": "towards a neighbouring C", "isotope": "35Cl", "quadrupole_coupling_size_MHz": 69.4, "highest_NQR_line_MHz": 34.8}}}, "ground_state": {"method": "r²SCAN+rVV10", "program": "dft", "energy_above_hull_meV_per_atom": 322, "magnetic_order": "none"}, "notes_on_the_results": {"notes": ["By Löwdin's projections, Cl's p orbital along the axis of Vzz holds 1.28 electrons, and the two across it 1.94 each on average. These counts move charge from anions to cations, so they compare only between sites with like neighbours, and to about 0.03 electron. In our tests such counts followed large changes of a gradient, but not always those of about 10%.", "Where the asymmetry is near 1, Vzz's sign and axis say little.", "The remaining notes are on the crystal's structure and ground state.", "Its volume ends 7% smaller than in the measured structure from which it began. The calculation leaves out thermal and zero-point expansion."]}, "run_times": {"this_property": ["r²SCAN+rVV10 single point with electric field gradients (66 atoms, 72 k-points): 56 s on 16 vCPUs (Intel Xeon).", "r²SCAN+rVV10 single point (66 atoms, 72 k-points): 57 s on 16 vCPUs (Intel Xeon).", "Together these used 30 vCPU-minutes."]}}